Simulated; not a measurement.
{"formula": "Y2Si", "space_group": "Pnma", "property": "magnetic ground state among collinear orders", "method": {"name": "r²SCAN", "program": "dft", "known_error": "On metals with no moment on V to Ni or in an f shell in our tests, it told rightly whether a magnet has a net moment or is an antiferromagnet in 4 of 7, gave moments to 7 of 18 that have no magnetic order, and made weak magnets' moments several times too large. Its competing phases and elements may have used any of our builds. Put on one zero, their energies agreed within 0.13 meV per atom in nine of ten, but about one magnetic run in fifty ended in another state."}, "notes": ["The moments are spins alone, and a site's is that within a sphere whose radius is about 0.4 of its atom's shortest bond.", "A label such as Y1 counts that element's sites, in the structure's order.", "r²SCAN can give a metal moments that are too large, or that the real one lacks, and can choose the wrong order."], "caution": "Some of these results are doubtful; see the notes after them.", "values": {"magnetic_order": "ferromagnetic", "kind_of_order_is_decided_in_this_method": true, "net_moment_μB_per_formula_unit": 1.83, "magnetisation_T": 0.28, "site_moments_μB": {"Y1": 0.39, "Y2": 0.37, "Si": -0.04}, "spin_polarisation_at_fermi_level_percent": -6, "list_of_orders": [{"order": "parallel spins", "energy_meV_per_magnetic_atom": 0}, {"order": "spins opposed in none of the Y2–Y2 pairs at 3.29 Å, all of the Y1–Y2 pairs at 3.55 Å, none of the Y1–Y1 pairs at 3.74 Å and all at 4.16 Å (0.2 μB on only half of the Y)", "energy_meV_per_magnetic_atom": 39}, {"order": "spins opposed in none of the Y1–Y1 pairs at 3.74 Å and all at 4.16 Å (0.3 μB on only half of the Y)", "energy_meV_per_magnetic_atom": 43}]}, "structure": {"cell": {"a": 7.74, "b": 4.377, "c": 9.049}, "sites": [["Y", "4c", 0.0322, 0.25, 0.1651], ["Y", "4c", 0.1405, 0.25, 0.5636], ["Si", "4c", 0.2498, 0.25, 0.8706]], "relaxed_in": "r²SCAN", "starting_structure": "a calculated one from the Open Quantum Materials Database"}, "ground_state": {"method": "r²SCAN", "program": "dft", "energy_above_hull_meV_per_atom": 55}, "notes_on_the_results": {"notes": ["By their coarse meshes of k-points, the list's energies can be several meV off.", "The polarisation is averaged over about 0.1 eV, and is negative since it favours the minority spin.", "This is the lowest state found from 17 collinear starts. The list's distances and energies, per Y, are from rougher runs with fewer k-points, on the structure relaxed from parallel spins. With the two compared states relaxed and with the full k-points, the best other state (spins opposed in all of the Y1–Y1 pairs at 3.74 Å and all at 4.16 Å) lies 35 meV per Y higher. The list leaves out further states, from +43 up."]}}